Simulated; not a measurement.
{"formula": "Co2O(PO4)", "space_group": "C2/c", "property": "refractive index and optical absorption", "method": {"name": "r²SCAN+U by independent particles, moved to HSE06's gap, without excitons, local fields, phonons or spin–orbit coupling", "program": "dft", "known_error": "We have no test on magnets, and in our tests on 54 other crystals with direct gaps over 1.2 eV, it missed the refractive index measured below the gap by 3% on average."}, "notes": ["In a magnet one shift for all transitions is crude, and those within an ion's own shell, which colour many such crystals, are missing.", "The onsets share the error of HSE06's gap. In our tests on 44 magnetic insulators of 3d metals, HSE06 missed the measured gap, mostly an edge of absorption, by 0.7 eV on average, and was usually too wide.", "Coordinates of k are in the reciprocal axes of the conventional cell.", "The remaining notes are on the crystal's structure and ground state.", "In our tests on oxides, the gap in r²SCAN with a U missed measured ones by 0.5 eV on average, and was about as often too wide as too narrow.", "r²SCAN+U can choose the wrong magnetic order, or give one to a crystal that really has none."], "structure": {"cell": {"a": 7.55, "b": 7.575, "c": 6.999, "beta": 120.05}, "sites": [["Co", "4a", 0, 0, 0], ["Co", "4c", 0.25, 0.25, 0], ["P", "4e", 0, 0.381, 0.25], ["O", "4e", 0, 0.9049, 0.25], ["O", "8f", 0.0322, 0.2614, 0.0927], ["O", "8f", 0.1878, 0.4978, 0.8664]], "relaxed_in": "r²SCAN+U (U = 2.3 eV on Co)", "starting_structure": "a calculated one from the Materials Project"}, "values": {"refractive_index_at_long_wavelengths": 2.11, "electronic_permittivity": 4.44, "refractive_index_at_589_nm": 2.45, "refractive_index_at_589_nm_by_polarisation": {"nearly perpendicular to the bc plane": 2.13, "along b": 2.29, "at 4° from c": 2.86}, "birefringence_at_long_wavelengths": 0.35, "birefringence_at_589_nm": 0.733, "abbe_number": null, "onset_of_direct_absorption_at_1_per_μm_eV": 2.33, "onset_above_band_gap_eV": 0.04, "onset_of_direct_absorption_at_10_per_μm_eV": 2.4, "direct_absorption_at_589_nm_per_μm": 0, "efficiency_of_an_ideal_solar_cell_0.5_μm_thick_by_direct_absorption_percent": 15.6}, "ground_state": {"method": "r²SCAN+U", "program": "dft", "energy_above_hull_meV_per_atom": 20, "magnetic_order": "antiferromagnetic", "kind_of_order_is_decided_in_this_method": false}, "notes_on_the_results": {"notes": ["Every transition is moved up by 1.05 eV, which makes the least direct gap 2.33 eV, as in HSE06. The band gap in HSE06 is 2.29 eV, and without phonons nothing is absorbed between the two.", "The transition across r²SCAN+U's least direct gap, at the zone-boundary point k = (0.5, 0.5, −0.5), is weak: its Kane energy 2|p|²/m is 0.19 eV, as a mean over polarisations. No transition at that point up to 3.0 eV higher has a mean Kane energy of 1 eV. But absorption is strong just above that gap, so the transition across the least direct gap doesn't describe the edge.", "Some polarisation reaches 1 per μm at 2.33 eV, and at 2.45 eV all of them do, a spread of 0.12 eV. The first polarisation lies along c and the last nearly perpendicular to the bc plane, 83° apart.", "Up to 9 eV, the mean ε₂, smoothed by 0.1 eV, has 5 peaks, of which the lowest in energy and the most prominent are 4.6 at 2.7 eV, 2.1 at 3.9 eV, 2.3 at 4.8 eV and 2.4 at 5.7 eV.", "The mean index rises by 0.3093 from 656 to 486 nm, for an Abbe number of 4.7, which doesn't count, since the crystal absorbs at or near those wavelengths.", "Sunlight (AM1.5G) offers 9.1 mA/cm² above the band gap of 2.29 eV, of which a film 500 nm thick on a mirror, with no reflection at its front, absorbs 8.5. With only the radiative loss of a perfect absorber with that gap, a film's efficiency would be 15.6%."]}, "run_times": {"this_property": ["HSE06 single point with band energies (16 atoms, 45 k-points, bands at 7 k-points, spin-polarised): 66 s on 16 vCPUs (AMD EPYC).", "r²SCAN+U single point with independent-particle optics (16 atoms, 243 k-points, 131 bands, k·p interpolation between the k-points, spin-polarised): 53 s on 16 vCPUs (AMD EPYC).", "r²SCAN+U single point with independent-particle optics (16 atoms, 243 k-points, 1 k-point for the optics, 41 empty bands, spin-polarised): 75 s on 16 vCPUs (AMD EPYC).", "Together these used 52 vCPU-minutes."]}}